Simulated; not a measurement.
{"property": "binding energies and charge levels of a defect pair", "host": "β-Ga₂O₃", "formula": "Ga2O3", "space_group": "C2/m", "defect": "Sn on a site of Ga next to Zr on a site of Ga", "symbol": "Sn_Ga–Zr_Ga", "method": "The defects' values and the gaps are calculated by DFT, and not measured. The main ones are the hybrid HSE06's, with PBE0's and r²SCAN's beside them where those were obtained. The program is the DFT code, a plane-wave PAW code, at 420 eV, with one mean-value k-point in each supercell. In every functional the cell is held at r²SCAN's lattice, and the host's sites and the distances between them are r²SCAN's. At each charge r²SCAN relaxed many starts in the small cell (sites, bonds made or broken, spins and random moves), and the best of those in the main cell. HSE06 then relaxed the best few at the charges that might be stable, with further starts where a carrier might settle on one atom. PBE0, whose gap is wider, relaxed HSE06's lowest states again. Charged cells have Kumagai and Oba's correction (Phys. Rev. B 89, 195205), by our own code, with the static permittivity. Band edges are the perfect crystal's in the same functional, a hybrid's from a coarse mesh plus r²SCAN's change to a fine one, and they aren't shifted to the measured gap. As a check of the size, r²SCAN's lowest structures were relaxed again in the large cell. There is no spin–orbit coupling, dispersion term or vibrational energy. Each run's spin is collinear and fixed. Open shells with no net spin were tried only on dangling bonds in a covalent crystal, or where some moments had turned over by themselves. Holes on separate anions were mostly tried only with parallel spins, so their net spin is undecided.", "known_error": "Against 60 measured levels of pairs, most of them in Si and none a deep one in an oxide, this method's HSE06 missed by 0.09 eV on average and by at most 0.42, so close levels or spins may be in the wrong order, and 14 of the 60 came out metastable or at or beyond a band's edge. Against 18 measured binding energies HSE06 missed by 0.21 eV on average and by at most 0.74, nearly always binding too strongly. Other functionals' values weren't checked against measurements. Levels in wide-gap oxides and nitrides are probably less sure, since they move with the share of exact exchange. The large cell moved about 95% of r²SCAN's levels and bindings by 0.09 eV or less, though it tends to move a layered host's further. Searching 61 defects again, with three times the random moves, found a lower state in HSE06 for 5 of them, by 0.2 to 0.5 eV, and at 7 of 183 stable charges.", "definitions": "The two parts are nearest neighbours of their kinds of site, and an interstitial lies beside its partner or on an atom beside it. A binding energy is the separate parts' energy less the pair's, so it's positive where they attract. At a fixed charge the parts share it in the cheapest way that their counted states allow, which may leave a hole (h⁺) or an electron (e⁻) to the crystal. At a given Fermi level each has its own stable charge, and electrons come and go at that level. A neutral defect is the lowest of its neutral state and its charged ones with their carriers given to the crystal, at the band's edge or self-trapped. Each charge has the lowest sites, shape and spin that were found for it, so a level may join states on unlike sites. Levels are thermodynamic. Stable charges, structures and unlabelled values are HSE06's. A level at or just beyond an edge is of a localised state, and may lie inside the real gap, above all where HSE06's is too narrow. Another functional's values are for the same charges, from its own valence band, and may lie outside its own gap. They're left out where no such state was obtained in it, or its lowest isn't counted. A state isn't counted if a carrier has over 30% of its weight spread on the far half of the atoms, so shallow, hydrogen-like levels are missing, and such a donor or acceptor shows as charged across the gap. Nor is one in which the host breaks down at an extreme charge, by joining its anions with more holes than the parts bring or by further atoms leaving their sites, though most that have a milder charge's shape do count, as do most pairs with v_O at +2. Such states weren't searched in full. A state's energy is its cell's less the perfect cell's, with its electrons exchanged at the valence band's top and no reservoir for its atoms. Its nearest atoms are in Å from its middle. An atom's moment is the spin in its share of the cell, which can be a neighbour's dangling bond's. A small v is a vacancy.", "band_gap_eV": {"HSE06": 4.18, "PBE0": 4.9, "r2SCAN": 3.03}, "binding_energies": {"at_fixed_charge": [{"reaction": "Sn_Ga(+1) + Zr_Ga(+1) → Sn_Ga–Zr_Ga(+2)", "binding_eV": {"HSE06": -0.41, "PBE0": -0.41, "r2SCAN": -0.4, "r2SCAN_in_the_large_cell": -0.35}}], "by_fermi_level_in_HSE06": [{"fermi_level": "the host's own trapped hole's", "reaction": "Sn_Ga(+1) + Zr_Ga(+1) → Sn_Ga–Zr_Ga(+2)", "binding_eV": {"HSE06": -0.41}}, {"fermi_level": "mid-gap", "reaction": "Sn_Ga(+1) + Zr_Ga(+1) → Sn_Ga–Zr_Ga(+2)", "binding_eV": {"HSE06": -0.41}}, {"fermi_level": "the conduction band's bottom", "reaction": "Sn_Ga(+1) + Zr_Ga(+1) → Sn_Ga–Zr_Ga(+2)", "binding_eV": {"HSE06": -0.41}}], "between_neutral_defects_in_HSE06": {"binding_eV": {"HSE06": -0.41}, "with_their_carriers_in_the_crystal": ["Sn_Ga–Zr_Ga(+2)", "Sn_Ga(+1)", "Zr_Ga(+1)"]}}, "stable_charges_in_HSE06": [2], "charge_transition_levels": [], "levels_at_or_just_beyond_an_edge_in_HSE06": [{"transition": "(+2/0)", "above_valence_band_eV": {"HSE06": 4.28, "PBE0": 4.68, "r2SCAN": 3.41, "r2SCAN_in_the_large_cell": 3.42}, "below_conduction_band_in_HSE06_eV": -0.1, "below_conduction_band_in_PBE0_eV": 0.22}], "parts_alone": {"Sn_Ga": {"stable_charges_in_HSE06": [1], "charge_transition_levels": []}, "Zr_Ga": {"stable_charges_in_HSE06": [1], "charge_transition_levels": []}}, "states": [{"method": "HSE06", "charge": 2, "stable_for_fermi_levels_eV": [0.0, 4.18], "net_spin_μB": 0, "structure": "One Zr lies on a 6-fold site of Ga, with 6 O at 1.99 to 2.22 Å. One Sn lies on a 6-fold site of Ga, with 6 O at 2.00 to 2.11 Å. Those two atoms are 3.28 Å apart.", "energy_eV": {"HSE06": -2655.875}, "of_which_Kumagai_Oba_correction_eV": 0.952, "nearest_atoms": ["Zr 0.91 0.78 1.11", "Sn -0.91 -0.78 -1.11", "O 0.50 2.39 2.22", "O -2.88 -0.77 -1.46", "O 2.90 0.75 1.35", "O -0.54 -2.36 -2.30", "O 0.52 -0.87 2.20", "O -0.55 0.82 -2.29", "O 1.06 -0.78 -0.45", "O -1.03 -2.30 0.33", "O -1.11 0.75 0.33", "O 1.00 2.28 -0.45"], "next_state_found": {"method": "HSE06", "higher_by_eV": {"HSE06": 0.08}, "net_spin_μB": 0, "structure": "One Sn lies on a 6-fold site of Ga, with 6 O at 2.00 to 2.11 Å. One Zr lies on a 6-fold site of Ga, with 6 O at 1.98 to 2.23 Å. Those two atoms are 3.21 Å apart."}}, {"method": "HSE06", "charge": 0, "stable_for_fermi_levels_eV": null, "net_spin_μB": 0, "structure": "One Zr lies on a 6-fold site of Ga, with 6 O at 1.94 to 2.27 Å. One Sn lies on a 6-fold site of Ga, with 5 O at 2.07 to 2.56 Å. Those two atoms are 2.96 Å apart.", "energy_eV": {"HSE06": -2647.306}, "of_which_Kumagai_Oba_correction_eV": 0}], "search": {"charges_tried": [-2, -1, 0, 1, 2], "r2SCAN_relaxations_in_the_small_cell": 342, "r2SCAN_relaxations_in_the_main_cell": 20, "HSE06_relaxations": 5}, "host_crystal": {"lattice": "relaxed in r²SCAN", "primitive_cell_Å": ["0.0000 3.0389 0.0000", "-1.3883 0.0000 5.6397", "6.1273 -1.5195 0.0024"], "atoms_Å": ["Ga 0.7000 0.0000 1.6630", "Ga 4.0390 1.5195 3.9792", "Ga 3.9246 0.0000 1.0480", "Ga 0.8144 1.5195 4.5941", "O 1.1667 0.0000 3.4363", "O 3.5723 1.5195 2.2059", "O 2.0360 0.0000 0.3591", "O 2.7030 1.5195 5.2830", "O 5.0319 0.0000 4.2674", "O -0.2929 1.5195 1.3748"], "static_permittivity_in_r2SCAN_xx_yy_zz": [10.2, 10.4, 12.2], "supercells": {"small": {"atoms": 80, "nearest_image_Å": 9.5}, "main": {"atoms": 170, "nearest_image_Å": 12.6, "matrix": [[-2, -2, -1], [-4, 1, 0], [1, -1, -2]], "k_point": [0.23, -0.188, -0.083]}, "large": {"atoms": 340, "nearest_image_Å": 16.3}}}, "notes_on_the_results": {"notes_with_values_in_HSE06_unless_they_name_another_method": ["In HSE06 the host traps a hole by itself, 0.24 eV from the band's edge, so a further one that a defect holds no more than 0.05 eV deeper isn't counted."]}, "run_times": ["search of many r²SCAN relaxations, four at a time, in the small cell, 9 runs (80 atoms): 839 to 1,545 s each on 16 vCPUs (AMD EPYC).", "r²SCAN relaxation, in the main cell, 21 runs: 52 to 325 s each on 8 vCPUs (AMD EPYC, Intel Xeon).", "HSE06 band edges, in the primitive cell (10 atoms): 16 s on 32 vCPUs (AMD EPYC).", "r²SCAN band edges, in the primitive cell, 2 runs (10 atoms): 4 to 44 s each on 32 vCPUs (AMD EPYC).", "HSE06 relaxation, in the main cell, 6 runs: 7 to 18 s each on one H100.", "r²SCAN relaxation, in the large cell: 58 s on 32 vCPUs (AMD EPYC).", "r²SCAN relaxation, in the large cell, 2 runs: 6 to 7 s each on one H100.", "PBE0 relaxation, in the main cell, 3 runs: 6 to 7 s each on one H100.", "PBE0 band edges, in the primitive cell (10 atoms): 13 s on 32 vCPUs (AMD EPYC)."]}